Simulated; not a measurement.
{"material": "amorphous As₄₂Ge₁₃Te₂₅Se₂₀", "nominal_atomic_percent": {"As": 42.0, "Ge": 13.0, "Se": 20.0, "Te": 25.0}, "how_its_cells_were_made": "A learned potential (a NEP) cooled 6 melts of about 100 atoms (starting temperature 1200 K) at 0.7 K/ps, under 0.3 GPa, and another, PET-MAD, annealed them. VASP, in r²SCAN+rVV10 without spin, then relaxed each glass's atoms and volume at 0 K. The melts were cooled under a load, which was chosen to bring six trial glasses near their measured densities. So fast a quench leaves more disorder than a real glass has, and the composition may really crystallise or unmix.", "cell": "Number 4 of 6. One cell's values scatter about the glass's.", "atoms_in_the_cell": {"As": 42, "Ge": 13, "Se": 20, "Te": 25}, "structure": {"method": "A learned potential's quench, last relaxed in r²SCAN+rVV10 by our DFT code.", "cubic_cell_side_angstrom": 14.396, "positions_angstrom": {"As": [[8.98, 11.55, 7.94], [7.1, 0.26, 11.56], [3.99, 7.42, 11.05], [4.14, 10.27, 8.97], [10.69, 11.01, 14.33], [12.15, 13.14, 9.67], [7.72, 10.05, 9.51], [7.76, 6.68, 0.37], [6.18, 9.41, 7.65], [3.33, 3.64, 2.4], [3.82, 0.37, 9.89], [11.58, 4.04, 5.14], [6.59, 13.34, 0.68], [4.6, 2.44, 11.09], [3.04, 8.11, 8.9], [12.07, 6.25, 9.16], [2.84, 4.0, 8.28], [0.8, 8.78, 9.76], [4.41, 2.28, 13.62], [14.28, 2.53, 2.97], [1.33, 0.26, 9.94], [13.15, 8.83, 13.3], [11.31, 9.99, 3.64], [2.73, 9.78, 13.4], [0.69, 2.38, 11.04], [4.95, 9.2, 12.48], [0.7, 13.13, 3.74], [12.23, 11.02, 12.37], [12.07, 7.28, 5.92], [6.35, 5.17, 13.38], [13.35, 8.78, 4.41], [7.24, 12.41, 4.86], [5.97, 0.23, 4.61], [11.73, 8.69, 9.52], [1.19, 4.67, 3.03], [2.65, 3.88, 10.76], [0.85, 0.8, 7.57], [8.38, 1.97, 12.92], [11.39, 9.31, 7.16], [6.63, 2.96, 0.04], [5.47, 11.42, 11.22], [5.33, 11.22, 0.76]], "Ge": [[6.48, 6.95, 8.14], [4.01, 12.21, 2.58], [6.03, 8.57, 3.73], [4.44, 5.87, 2.22], [9.99, 5.41, 12.24], [14.36, 2.66, 0.52], [9.34, 8.18, 9.76], [9.36, 1.05, 5.09], [5.34, 0.08, 13.28], [10.06, 7.15, 4.51], [4.56, 5.74, 4.9], [12.23, 0.09, 13.09], [12.37, 11.08, 1.74]], "Se": [[1.84, 12.52, 1.7], [11.91, 0.84, 10.85], [8.82, 6.35, 8.36], [9.17, 7.67, 12.1], [9.61, 13.12, 4.81], [4.25, 5.95, 14.17], [10.74, 8.02, 2.36], [3.73, 3.42, 4.74], [6.86, 6.14, 2.55], [1.44, 1.01, 4.03], [9.47, 4.85, 4.35], [11.36, 1.88, 4.14], [5.87, 6.17, 10.3], [12.15, 2.25, 14.16], [5.99, 5.13, 6.71], [4.86, 0.1, 2.46], [9.74, 13.22, 9.49], [13.85, 12.71, 13.02], [8.94, 1.98, 7.26], [7.57, 1.75, 3.72]], "Te": [[1.18, 7.97, 12.34], [8.24, 8.75, 5.42], [11.13, 3.21, 7.63], [8.52, 3.68, 10.89], [12.81, 13.56, 2.46], [3.52, 12.8, 12.46], [0.12, 5.25, 0.67], [4.36, 11.15, 4.86], [12.5, 5.31, 11.57], [0.19, 6.33, 8.49], [2.51, 11.7, 7.43], [0.32, 3.46, 7.4], [2.69, 7.58, 5.39], [10.23, 13.58, 0.11], [12.85, 14.23, 7.31], [9.78, 4.96, 0.4], [7.35, 10.15, 2.01], [1.35, 1.16, 13.28], [0.04, 9.7, 0.97], [0.99, 11.46, 9.86], [13.83, 10.2, 6.59], [6.75, 12.84, 7.45], [7.72, 12.26, 12.62], [4.13, 1.8, 7.7], [2.93, 8.04, 2.65]]}}, "density": {"method": "The volume that VASP's r²SCAN+rVV10 gave after the learned potential's quench.", "known_error": "It was about 4% under the measured density in 32 chalcogenide glasses and films.", "g_per_cm3": 4.93}, "thermal_conductivity": {"method": "Calculated by the harmonic theory of Allen and Feldman, in r²SCAN+rVV10 without spin, by our plane-wave PAW DFT code. That relaxed the cell's atoms again at its volume, to 0.003 eV/Å, and found its force constants by perturbation theory, at 300 eV and Γ. They were interpolated to 4×4×4 wavevectors. The long-ranged forces of the Born charges are left out in this cell, where the filled and empty levels at that k-point, which may be a defect's, lie within 0.5 eV, and the levels there are smeared by 0.05 eV. A mode's diffusivity sums its couplings to the others by the heat flux, and we gave that sum's delta function a Gaussian's standard deviation of 0.38 meV, which is four spacings of the lower half of the modes. The modes have Bose–Einstein statistics, and the structure is frozen at every temperature. Anharmonicity, the long free paths of sound waves, any electrons' heat and a film's interfaces are left out.", "known_error": "It usually reads low, and it failed its check on changes. For about 35 chalcogenide glasses and films at room temperature, it gave a median of about 0.75 of the measured value, and 0.6 to 1.15 for eight in ten. Most bulk selenides read about 0.7, as did Ge₂Sb₂Te₅, the best-measured film, while one laboratory's films and two Te-rich glasses mostly read high. It followed the changes among bulk Ge–Ga–Se glasses, but among like tellurides it did worse than assuming none. Other temperatures are unchecked, and many such glasses soften or crystallise below 600 K.", "at_300_k_w_per_m_k": 0.136, "along_x_y_and_z_at_300_k_w_per_m_k": [0.133, 0.144, 0.132], "by_temperature_w_per_m_k": {"100 K": 0.126, "150 K": 0.132, "200 K": 0.134, "250 K": 0.136, "300 K": 0.136, "400 K": 0.137, "500 K": 0.137, "600 K": 0.137}}, "run_times": ["r²SCAN+rVV10 relaxation, perturbation theory and Allen–Feldman sums in our DFT code (100 atoms): 1,117 s on 16 vCPUs (AMD EPYC)."]}